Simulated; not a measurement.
{"formula": "Ag3PS4", "space_group": "Pmn2_1", "property": "core-level shift in X-ray photoemission", "of": {"line": "S 2p", "reference": "2H-TaS₂, in space group 194"}, "method": {"name": "r²SCAN without spin–orbit coupling, with a core electron taken out of one atom in a supercell of 32 atoms, and the valence electrons relaxed (ΔSCF). Our own script subtracts the reference crystal's result", "program": "VASP 6.6.1, with our DFT code and pydefect 0.10.1 for a charged supercell's images", "known_error": "In our tests on 31 lines of mostly covalent crystals with a gap and no oxygen or halogen, it missed the measured shifts by 0.3 eV on average, usually too high, and by about 0.9 in diamond, AlN and ZnS, while in ionic oxides most shifts were about 1 eV too high."}, "notes": ["The hole leaves the supercell charged. The screening part includes a correction of +0.37 eV for its periodic images, with the electrons' permittivity of 6.4 to 6.6 that our DFT code gives in r²SCAN.", "Counted from the valence band's top, as the known error's measurements of such crystals are too, a shift tells as much of that top as of the atom's charge. Counted from the Fermi level, as most spectra are, the line would lie higher by up to that top's real distance from the conduction band. The top is r²SCAN's, whose error differs between kinds of state, so a small shift between two crystals with unlike tops may be the functional's.", "The sites of S are numbered as the structure lists them, and a value without a site is the mean over its atoms.", "A positive shift is a higher binding energy than the reference's. The initial-state part is from the level's depth in the ground state, and the screening part is positive where the hole is screened less well than in the reference. Satellites, vibrations and surfaces are left out.", "The level's depth is from the crystal's own cell, and the screening part from two runs of the supercell with the same settings, with the hole and without. There the hole's atom is a species of its own, and the others may have softer PAW files.", "The reference was calculated at its measured structure.", "The remaining notes are on the crystal's structure and ground state.", "r²SCAN puts Cu's and Ag's filled d levels too high, so such a compound's gap is typically 0.6 to 1.1 eV too narrow, and can close."], "values": {"binding_energy_from_the_valence_band_top_eV": 161.84, "binding_energy_shift_eV": 1.03, "initial_state_part_eV": 0.45, "screening_part_eV": 0.58, "binding_energy_from_the_valence_band_top_by_site_eV": {"S1": 161.87, "S2": 161.72, "S3": 161.89}, "binding_energy_shift_by_site_eV": {"S1": 1.06, "S2": 0.91, "S3": 1.08}, "initial_state_part_by_site_eV": {"S1": 0.48, "S2": 0.29, "S3": 0.52}, "screening_part_by_site_eV": {"S1": 0.58, "S2": 0.62, "S3": 0.56}, "counted_from": "the valence band's top", "reference_counted_from": "the Fermi level"}, "structure": {"cell": {"a": 7.638, "b": 6.907, "c": 6.51}, "sites": [["Ag", "2a", 0, 0.1479, 0], ["Ag", "4b", 0.2234, 0.2996, 0.4452], ["P", "2a", 0, 0.8054, 0.4688], ["S", "2a", 0, 0.0763, 0.6011], ["S", "2a", 0, 0.8084, 0.1543], ["S", "4b", 0.2202, 0.6568, 0.567]], "relaxed_in": "r²SCAN", "starting_structure": "a measured one from the Crystallography Open Database"}, "ground_state": {"method": "r²SCAN", "program": "our DFT code", "energy_above_hull_meV_per_atom": 0, "magnetic_order": "none"}, "run_times": {"this_property": ["Our DFT code, r²SCAN DFPT permittivity and Born charges with their ground state (16 atoms, 54 k-points, 360-point k-mesh for the field's response in a reduced basis): 10 min on 16 vCPUs (Intel Xeon).", "pydefect, image-charge correction: 2 s on 4 vCPUs (AMD EPYC).", "Its runs, timed or not, include those on its reference."]}}